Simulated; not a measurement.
{"molecule": "TaO(OMe)3", "what": "The cross section and rate for the ionisation of trimethoxooxotantalum by electrons, with its polarisability, in the gas", "formula": "C3H9O4Ta", "ligands": {"OMe": "methoxo"}, "about": "Each species is calculated as one molecule in vacuum, in its lowest form found. Molecules are chosen to fill series, and some have never been made.", "series": ["The ions of MO(OMe)3, in the gas", "The ions of Ta(O)X3, in the gas", "The ions of TaO(OMe)ₙ, in the gas"], "method": {"structure": "The lowest form found of the neutral, a singlet, from starts that the learned potential OrbMol-v2 proposed. It was relaxed in ωB97X-D3(BJ), in PySCF.", "cross_section": "The binary-encounter-Bethe (BEB) model of Kim and Rudd (Phys. Rev. A 50, 3954), a formula with no fitted constant, on the binding and kinetic energies of Hartree–Fock orbitals from PySCF 2.15.1. Those are in def2-TZVP. The level with the largest share (98%) of the orbital that ωB97X-D3(BJ)'s ion lacks is moved to ωB97M-V's vertical ionisation energy, as is any that lies above that, and the others keep Hartree–Fock's energies, which are often too deep. The rates depend strongly on those levels, so they're rougher than the peak. It's the total over all the ions that a collision gives, but leaves out excitation followed by autoionisation. Orbitals of like energies are listed together. Atoms beyond Ne have that basis uncontracted, and SBKJC core potentials, after Huo and Kim (Chem. Phys. Lett. 319, 576). Ionisation from those cores is left out.", "on_G₀W₀'s_levels": "The same sum, on ωB97X-D3(BJ)'s orbitals in that basis, with their binding energies from PySCF's G₀W₀ (density-fitted, by analytic continuation), and with no level moved. Each estimates a band of the photoelectron spectrum, without spin–orbit coupling, though beyond about 20 eV a real band often breaks up into satellites. Levels that DFT puts deeper than 40 eV only keep DFT's energies, and are marked so. A level's make-up is Löwdin's, in the free atoms' orbitals.", "dipole_and_polarisability": "ωB97M-V without its VV10 term, in PySCF, with all electrons in x2c-TZVPPall and diffuse functions. The polarisability is the electronic part alone, from the dipole in small static fields."}, "checks_against_measurements": ["On 1 measured peak cross section of a transition metal's compound, BEB on Hartree–Fock's levels is off by 0.30 Å² (2.0%), but that is too few to judge. BEB on G₀W₀'s levels is off by 9.7%.", "The rates, and the cross sections away from the peak, aren't checked.", "On 23 measured first photoelectron bands of transition metals' compounds (mostly closed shells), G₀W₀ is off by a mean of 0.25 eV (2.6%) and at most 0.7 eV, which passes the limit of 5% that was set beforehand. Their deeper levels aren't checked.", "On 16 measured polarisabilities (of hydrides, halides, three metallocenes and OsO4), ωB97M-V is off by a mean of 0.31 Å³ (3.6%), which passes the limit of 6% that was set beforehand, as do its trends. It had no case like this one, so this counts as unchecked."], "vertical_ionisation_energy_eV": {"ωB97M-V": 10.4, "PBE0-D3(BJ)": 9.81, "r²SCAN-D4": 9.39, "B2GP-PLYP-D3(BJ)": 10.14}, "Hartree–Fock_orbitals_[binding_eV,kinetic_eV,electrons]": [[12.1, 54.1, 2, "moved to the ionisation energy"], [12.3, 53.8, 4], [12.7, 54.1, 6], [13.4, 43.8, 4], [14.1, 55.2, 2], [17.0, 35.0, 6], [17.1, 43.9, 6], [17.7, 44.5, 6], [25.0, 43.5, 6], [32.2, 80.9, 2], [36.2, 71.7, 6], [51.3, 46.1, 6], [89.8, 35.9, 2], [307.1, 436.1, 6], [559.2, 794.4, 8]], "BEB_cross_section_Å²": {"12 eV": 0.139, "15 eV": 1.31, "20 eV": 4.46, "30 eV": 10.1, "50 eV": 15.4, "70 eV": 17.1, "100 eV": 17.4, "200 eV": 14.6, "500 eV": 8.99, "1000 eV": 5.55}, "its_peak": {"eV": 88, "Å²": 17.4}, "BEB_rate_coefficient_for_Maxwellian_electrons_m³_per_s": {"kT = 2 eV": {"value": 1.8e-16, "with_the_methods'_highest_and_lowest_ionisation_energies": [1.8e-16, 2.4e-16]}, "kT = 3 eV": {"value": 1.9e-15, "with_the_methods'_highest_and_lowest_ionisation_energies": [1.9e-15, 2.2e-15]}, "kT = 5 eV": {"value": 1.6e-14, "with_the_methods'_highest_and_lowest_ionisation_energies": [1.6e-14, 1.7e-14]}, "kT = 10 eV": {"value": 9.8e-14, "with_the_methods'_highest_and_lowest_ionisation_energies": [9.8e-14, 1e-13]}}, "on_G₀W₀'s_levels": {"G₀W₀_levels_[binding_eV,kinetic_eV,electrons,make-up]": [[10.8, 57.9, 6, "74% O 2p"], [11.2, 56.5, 6, "79% O 2p"], [12.1, 46.2, 4, "46% O 2p, 20% Ta 5d"], [12.3, 55.3, 2, "58% O 2p"], [15.6, 33.2, 6, "49% C 2p, 24% H 1s"], [15.6, 40.3, 6, "38% O 2p, 35% C 2p"], [16.0, 47.4, 6, "46% O 2p, 28% C 2p"], [22.3, 45.6, 6, "37% C 2s, 30% H 1s"], [26.1, 82.4, 2, "81% O 2s"], [30.6, 71.7, 6, "65% O 2s"], [45.9, 46.0, 6, "94% Ta 5p", "DFT's"], [80.1, 36.4, 2, "97% Ta 5s", "DFT's"], [281.0, 435.6, 6, "99% C 1s", "DFT's"], [522.8, 793.8, 8, "100% O 1s", "DFT's"]], "BEB_cross_section_Å²": {"12 eV": 0.438, "15 eV": 2.32, "20 eV": 6.52, "30 eV": 12.9, "50 eV": 18.6, "70 eV": 20.3, "100 eV": 20.3, "200 eV": 16.8, "500 eV": 10.2, "1000 eV": 6.29}, "its_peak": {"eV": 84, "Å²": 20.5}, "BEB_rate_coefficient_for_Maxwellian_electrons_m³_per_s": {"kT = 2 eV": 3.4e-16, "kT = 3 eV": 3.2e-15, "kT = 5 eV": 2.3e-14, "kT = 10 eV": 1.3e-13}, "agreement": "Its first level, at 10.64 eV, is 2% above ωB97M-V's vertical ionisation energy. Its peak is 18% above that on Hartree–Fock's levels, and its rate at kT = 3 eV is 64% above theirs."}, "in_ωB97M-V": {"dipole_moment_D": 1.13, "mean_polarisability_Å³": 14.0}, "atoms_in_ωB97X-D3(BJ)_Å": "Ta 0.000 0.000 0.000; O 0.652 0.296 -1.571; C 2.032 1.973 1.302; O 0.969 1.048 1.253; H 1.675 2.929 1.719; H 2.834 1.586 1.952; H 2.445 2.155 0.295; C -2.812 1.024 -0.877; O -1.834 0.496 -0.010; H -2.395 1.205 -1.882; H -3.655 0.318 -0.962; H -3.194 1.976 -0.472; C 0.686 -3.036 -0.195; O 0.191 -1.851 0.385; H -0.126 -3.776 -0.282; H 1.102 -2.843 -1.198; H 1.479 -3.461 0.444", "run_times": ["ωB97X-D3(BJ) relaxations of a neutral species, with its vibrations, and its single points in four functionals and with spin–orbit coupling, and its ions at that structure, its Hartree–Fock orbitals and its dipole in small fields, in PySCF (17 atoms): 1,247 s on 8 vCPUs (AMD EPYC).", "ωB97X-D3(BJ) single points of a neutral and its cation, with the neutral's Hartree–Fock orbitals and G0W0 levels, in PySCF (17 atoms): 103 s on 8 vCPUs (Intel Xeon)."]}